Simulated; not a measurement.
{"what": "Modifying a surface, as before an etch: added HF, on GaN(10-10), with one OH on each top Ga and one H on each top N", "coverage": "6 HF molecules in the cell, which is 6.1 per nm², or 1 for each (1×1) cell of the unreconstructed face", "series": "The coverage changes, through 1, 2, 4, 6 and 8 in the cell.", "method": "Plane-wave PAW DFT in our DFT code, with a smooth cutoff centred on 570 eV, a Γ-centred 2×2 mesh, a dipole correction, and Gaussian smearing of 0.02 eV, extrapolated to zero. Slabs and gases were relaxed in r²SCAN+rVV10. RPBE, rev-vdW-DF2 and HSE06 are single points on the r²SCAN+rVV10 structures and lattice, and of those only rev-vdW-DF2 has dispersion. The cell keeps the untreated lattice, so a modified layer can be strained. Energies have no zero-point, thermal or spin–orbit terms, and none is a barrier. Each slab's energy had a search for lower electronic states, spin-polarised ones included (a lighter one in HSE06). Each gas is the lowest of a few shapes, in each functional's own lowest spin, which needn't be the measured ground state.", "starting_surface": "Ga₄₈H₂₄N₄₈O₁₂, over 98.6 Å². The slab was cut from the bulk crystal, with 4 bilayers and the same ending on its back. That and the lowest 2 bilayers are held. The best arrangements from annealing with the learned potential PET-MAD-S were at most 0.01 eV lower in DFT.", "search": "Basin hopping with short anneals, on the learned potentials PET-MAD-XS and PET-MAD-S (1.6), which have no spin, tried 15,361 structures, with the added atoms on the surface, in its bonds and beneath it. From the lowest, 200 more were tried on another learned potential. The lowest structures at a neighbouring coverage (after a further search) and with other added elements were also tried here, first on a learned potential. The structure shown was missed by this coverage's own search, and found by a further search from a neighbouring coverage's lowest. The surface's own atoms could move, but none was added or lost. A structure didn't count if a molecule had come off (but for a hydride that hydrogen bonds hold), if two like added atoms had bonded, if one lay among the held atoms, or if it stood over 6 Å above the starting top. DFT calculated 26 of them and relaxed 21, with PET-MAD-S choosing the optimiser's steps. The lowest in this cell needn't be the real surface's form, nor one that it can reach.", "known_errors": "This surface's values haven't been checked against measurements. On elemental metals, r²SCAN+rVV10 overbound 14 measured adatoms by a mean 12% of their bonds (0.41 eV), and RPBE erred by 5%. Against nine measured enthalpies of reactions among main-group gases, the bare electronic energies were off by a mean 2% (0.16 eV) in r²SCAN+rVV10, 8% in RPBE, 5% in rev-vdW-DF2 and 2% in HSE06. Against four of tungsten's fluorides, which also lack spin–orbit coupling, r²SCAN+rVV10 overbound by a mean 7% (0.9 eV). Removal energies haven't been checked against measurements, and aren't etch rates. They can jump by several eV between coverages, with how well the hole heals. Of about 1,600 whose remaining atoms another calculation also reached, a fifth were over 10% lower with the rest in its lowest known form. RPBE's removal energies can be far below the others'. In one test each on Si, TiN and HfO₂, relaxing the slabs in RPBE at its own volume raised them by 1, 5 and 19% (up to 0.65 eV), which closed under a fifth of that difference. A second search, twice as hard and from another seed, ended over 0.05 eV a cell above or below the first in 3 of 78 plain overlayers, and in 33 of 76 rebuilt layers. Those 33 differed by a median 3% of the mean reaction energy (0.04 eV), and four by over 10%. On the same structures and one k-point, VASP differed from our DFT code by a mean 0.7% in both 173 reaction energies (0.01 eV) and 100 removal energies (0.03 eV). Lower structures can still have been missed. A rebuilt layer's shift of levels depends on the structure that its search ended in, which all the methods share. In 76 such layers a second search moved it by a mean 22% (0.24 eV) in r²SCAN+rVV10, and by up to 2 eV, with a change of sign. It moved 78 plain overlayers' shifts by a mean 4%, and seven of those by 0.05 to 0.5 eV.", "lowest_structure_in_r²SCAN+rVV10": "Back bonds broken in the cell: 8 (6 of them to the starting surface's bridging OH, NHₓ or F). Added atoms that lie beneath a neighbour, other than H on N, O or a halogen: 0. Atoms other than H, N, O, S and halogens that lie over 1.2 Å from the starting places that they best match: 1 Ga (up to 2.4 Å; 1 lifted by over 1.5 Å, and at most 1.6). Still whole: 0 of the 6 HF. New bonds among the surface's own atoms: 1 Ga–N. New bonds to the starting surface's terminal groups aren't counted, though those can take part. Formed, and still on the surface: 1 H₂O, 1 NH₃ (1 bonded to an atom of the surface) and 1 NH₄⁺.", "reaction_energies_eV (negative is downhill)": [{"reaction": "HF(g) → HF(surface, split or whole)", "mean_from_the_starting_surface": {"r²SCAN+rVV10": -1.31, "RPBE": -0.75, "rev-vdW-DF2": -1.13, "HSE06": -1.01}, "methods_on_its_sign": "they agree", "mean_from_4_to_6_in_the_cell": {"r²SCAN+rVV10": -1.27, "RPBE": -0.71, "rev-vdW-DF2": -1.11, "HSE06": -1.0}}], "taking_off_an_atom": {"about": "The energy to take one atom of the surface into the gas, alone or with ligands from within 5 Å. PET-MAD-S ranked up to 12 unlike atoms that have enough within that reach, mostly with only their own and the nearest others, and DFT relaxed what the easiest of those left behind. That had no further search, so each value is an upper bound on its reaction's energy in this cell. A lone atom was taken from a modified site. Bonds and moves are net changes, since a like atom can drop into the hole. Only these products were tried.", "from_this_surface": [{"leaves_as": "GaF₃(g)", "its_unpaired_electrons_in_r²SCAN+rVV10": 0, "energy_eV": {"r²SCAN+rVV10": 4.51, "RPBE": 2.65, "rev-vdW-DF2": 3.87, "HSE06": 3.71}, "methods_on_the_sign": "they agree", "bonds_cut": {"Ga–O": 2}, "its_ligands": "It had 3 of its 3 ligands already.", "atoms_tried": 6, "largest_move_of_the_rest_Å": 0.96}, {"leaves_as": "NH₃(g)", "its_unpaired_electrons_in_r²SCAN+rVV10": 0, "energy_eV": {"r²SCAN+rVV10": 1.32, "RPBE": 0.79, "rev-vdW-DF2": 1.28, "HSE06": 1.05}, "methods_on_the_sign": "they agree", "bonds_cut": {"N–H": 1}, "net_bonds_gained_by_the_rest": {"O–H": 1}, "its_ligands": "It had 3 of its 3 ligands already.", "atoms_tried": 6, "largest_move_of_the_rest_Å": 1.82}]}, "the_modified_layer": {"about": "All in r²SCAN+rVV10, as means over each group. For the surface's own atoms, two numbers are the values before and after the modification. Bonds are judged by distance. A back bond joins two of the starting surface's atoms, other than H and terminal groups, and counts as broken once it's 25% longer or another atom has gone into it. ICOHP (more negative for a stronger covalent bond, and not a bond energy) and the bond order ICOBI come from our DFT code's own, still provisional projection, and compare only between bonds of the same elements. Bader's charges are left out where their basins are in doubt. Löwdin's depend on the projection, and show only trends. The starting surface already has atoms like the added ones, so which count as added, here and in the structure, goes only by matching their places, and differs from the net change. That also counts any contact that has only slipped across our limit for a bond, with hardly a move.", "added_atoms": [{"atoms": "5 F, bonded to 1 Ga", "height_over_those_Å": 0.86, "Bader_charge_e": -0.79, "Löwdin_charge_e": -0.53, "F–Ga": {"length_Å": 1.861, "range_Å": [1.78, 1.95], "ICOHP_eV": -5.65, "ICOBI": 0.5}}, {"atoms": "1 F, bonded to 2 Ga", "height_over_those_Å": 1.33, "Bader_charge_e": -0.81, "Löwdin_charge_e": -0.51, "F–Ga": {"length_Å": 2.154, "range_Å": [1.97, 2.33], "ICOHP_eV": -2.92, "ICOBI": 0.24}}, {"atoms": "6 H, bonded to 1 N", "height_over_those_Å": 0.42, "Bader_charge_e": 0.46, "Löwdin_charge_e": 0.34, "H–N": {"length_Å": 1.029, "ICOHP_eV": -8.94, "ICOBI": 0.8}}], "net_change_in_the_count_of_H_atoms, by_their_bonds_to_atoms_other_than_H": {"H on N": 7, "H on O": -1}, "lowest_and_highest_added_atom_over_the_starting_top_Å": [-2.57, 1.49], "mean_distance_to_the_nearest_like_added_atom_Å": {"H": 1.74, "F": 2.64}, "the_surface's_atoms": [{"atoms": "2 Ga, bonded to 2 F of the added atoms", "rise_Å": 0.17, "Bader_charge_e": [1.75, 1.9], "change_of_Löwdin_charge_e": 0.1, "back_bonds_an_atom": {"before": 3.0, "kept": 2.5, "broken": 0.5}, "kept_back_bonds": {"to": "N", "length_Å": [1.945, 1.993], "ICOHP_eV": [-5.52, -5.13], "ICOBI": [0.644, 0.588]}}, {"atoms": "1 lifted Ga, bonded to 3 F of the added atoms", "rise_Å": 1.64, "Bader_charge_e": [1.75, 2.09], "change_of_Löwdin_charge_e": 0.33, "back_bonds_an_atom": {"before": 3.0, "kept": 0.0, "broken": 3.0}}, {"atoms": "2 N, bonded to 1 H of the added atoms", "rise_Å": -0.03, "Bader_charge_e": [-1.67, -1.52], "change_of_Löwdin_charge_e": 0.05, "back_bonds_an_atom": {"before": 4.0, "kept": 3.0, "broken": 1.0}, "kept_back_bonds": {"to": "Ga", "length_Å": [1.938, 1.941], "ICOHP_eV": [-5.74, -5.64], "ICOBI": [0.671, 0.65]}}, {"atoms": "2 lifted N, bonded to 2 H of the added atoms", "rise_Å": 2.34, "Bader_charge_e": [-1.51, -1.23], "change_of_Löwdin_charge_e": 0.19, "back_bonds_an_atom": {"before": 3.0, "kept": 0.0, "broken": 3.0, "new": {"Ga": 0.5}}}], "broken_back_bonds_in_the_cell": 8, "held_by_hydrogen_bonds_alone": {"H₂O": 1, "NH₄⁺": 1}}, "levels_eV": {"about": "The edges are the highest filled and lowest empty levels on the mesh, from the vacuum over the top face. The whole slab's are often states of its untreated back, so the upper half's take only levels with a third or more of their weight above about the starting slab's middle, and can jump by 1 eV or more as a level crosses that share. They are a thin slab's, which may be surface states, and aren't the bulk's ionisation energy or electron affinity.", "edges": {"r²SCAN+rVV10": {"before": {"whole_slab": [-6.52, -3.6], "upper_half": [-6.52, -3.6]}, "after": {"whole_slab": [-5.85, -2.91], "upper_half": [-5.85, -2.91]}}, "HSE06": {"before": {"whole_slab": [-7.1, -3.27], "upper_half": [-7.1, -3.27]}, "after": {"whole_slab": [-6.42, -2.57], "upper_half": [-6.42, -2.57]}}}, "rise_of_the_vacuum_level_over_the_held_atoms'_potential": {"r²SCAN+rVV10": -0.68, "RPBE": -0.67, "rev-vdW-DF2": -0.66, "HSE06": -0.69}}, "other_structures": {"others_that_r²SCAN+rVV10_relaxed_to_within_0.01_to_0.2_eV_a_cell": 2, "some_with_other_sites_or_bonds (which needn't be the next lowest)": [{"r²SCAN+rVV10_energy_above_this_one_eV_a_cell": 0.78, "added_atoms": "4 F bonded to 1 Ga; 4 H bonded to 1 O; 2 F bonded to 2 Ga; 2 H bonded to 1 N. Broken bonds of the surface's own: 4."}, {"r²SCAN+rVV10_energy_above_this_one_eV_a_cell": 0.81, "added_atoms": "5 F bonded to 1 Ga; 4 H bonded to 1 N; 2 H bonded to 1 O; 1 F bonded to 2 Ga. Broken bonds of the surface's own: 6."}, {"r²SCAN+rVV10_energy_above_this_one_eV_a_cell": 1.95, "added_atoms": "6 F bonded to 1 Ga; 6 H bonded to 1 O. Broken bonds of the surface's own: 0."}]}, "structure": {"about": "Relaxed in r²SCAN+rVV10, in Cartesian Å, and without its 78 deepest atoms.", "cell": [[10.845, 0.0, 0.0], [-4.937, 9.095, 0.0], [0.0, 0.0, 33.0]], "added": ["H 2.17 7.70 17.01", "F 3.14 0.76 15.97", "H 2.94 8.69 15.84", "F 6.02 2.03 15.75", "H -1.33 6.73 15.58", "H -3.01 6.65 15.52", "F 0.23 2.12 14.97", "F 3.76 5.81 14.94", "F 1.39 4.45 14.87", "F 0.23 8.79 14.73", "H -0.18 8.34 12.96", "H 6.36 0.15 12.95"], "others": ["H -0.29 5.27 17.16", "O 0.04 5.87 16.48", "N 2.34 7.85 16.02", "H 0.63 5.31 15.92", "H -2.16 8.13 15.71", "H 2.90 3.21 15.64", "H 5.74 5.27 15.63", "H 2.79 7.00 15.61", "H 1.43 8.05 15.56", "H 9.54 1.23 15.31", "N -2.18 7.21 15.25", "O 6.46 5.54 15.04", "O 8.71 0.81 15.02", "Ga 4.50 1.48 15.00", "O 3.57 3.16 14.95", "H 7.09 3.48 14.26", "H -0.88 5.00 14.26", "H 1.58 0.54 14.22", "H 4.64 8.12 14.19", "Ga 2.96 4.56 13.67", "Ga 5.71 6.02 13.43", "Ga 0.25 3.05 13.40", "Ga 8.29 1.51 13.38", "Ga -2.35 7.55 13.33", "N 7.29 3.17 13.31", "N -0.78 4.71 13.29", "N 1.75 0.20 13.27", "N 4.86 7.76 13.26", "O 4.54 1.63 13.08", "O 2.03 6.25 13.07", "N 4.62 4.72 12.49", "N 1.91 3.27 12.46", "N 7.41 6.25 12.44", "Ga 8.34 4.55 12.43", "N -0.90 1.75 12.41", "N 7.23 0.20 12.41", "Ga 5.57 3.05 12.41", "Ga 0.00 0.05 12.40", "Ga 0.33 6.03 12.39", "Ga 3.14 7.56 12.39", "N -0.68 7.67 12.38", "Ga 2.79 1.57 12.37", "Ga 4.34 5.29 10.65", "Ga 1.58 3.79 10.62", "N 8.67 3.99 10.60", "Ga 7.13 6.82 10.60", "Ga -1.23 2.29 10.59", "N -4.63 8.54 10.59", "N 5.89 2.48 10.59", "Ga 6.82 0.77 10.58", "N 3.10 0.96 10.57", "N 3.44 7.02 10.57", "Ga -0.92 8.35 10.57", "N 0.62 5.49 10.57"]}, "run_times": ["r²SCAN+rVV10 relaxation of the starting surface in our DFT code, with other functionals' single points (132 atoms): 1,837 s on 16 vCPUs (Intel Xeon).", "r²SCAN+rVV10 relaxations of a gas in our DFT code, with other functionals' single points, 3 runs (2 to 4 atoms): 56 to 1,851 s each on 8 vCPUs (AMD EPYC, Intel Xeon).", "relaxations with the treatment undone, on the learned potential PET-MAD-S (1.6): 82 s on 16 vCPUs (AMD EPYC 9755).", "HSE06 single points in our DFT code, from r²SCAN+rVV10's states, 2 runs (132 to 144 atoms): 40 to 111 s each on one H100.", "basin hopping on the learned potentials PET-MAD-XS and PET-MAD-S (1.6), 6 runs (144 atoms): 2,192 to 3,967 s each on 16 vCPUs (AMD EPYC, Intel Xeon).", "random changes to structures, with no calculation: 11 s on 4 vCPUs (Intel Xeon).", "relaxations with a learned potential, and not DFT, 6 runs (144 atoms): 2 to 56 s each on one shared H100.", "r²SCAN+rVV10 relaxations of a coverage's candidates in our DFT code, with other functionals' single points, 3 runs (144 atoms): 938 to 4,454 s each on 16 vCPUs (AMD EPYC, AMD EPYC 9755, Intel Xeon).", "r²SCAN+rVV10 relaxations of the surfaces that products leave behind, in our DFT code, with other functionals' single points (140 atoms): 1,985 s on 16 vCPUs (AMD EPYC 9755)."]}